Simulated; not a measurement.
{"property": "how strain changes a point defect's energies", "host": "bcc Nb", "formula": "Nb", "defect": "Ta on a site of Nb", "symbol": "Ta_Nb", "method": "Plane-wave PAW DFT, in a supercell of 128 sites with 6×6×6 k-points, Methfessel–Paxton smearing of 0.2 eV and the defect's own symmetry, at 0 K and without vibrations, dispersion or spin–orbit coupling. It started on that site and was rattled and relaxed, and no other site was searched. PBEsol relaxed the atoms to 0.005 eV/Å without strain, and to 0.01 at each strain of the series. r²SCAN and RPBE each moved the atoms again, without strain. Each method has its own lattice and elastic constants, and its cutoff's middle is 390 eV in PBEsol, 450 eV in r²SCAN and 390 eV in RPBE. Each relaxed cell was searched for lower electronic states of that symmetry. A strained one starts from the unstrained structure and magnetic order, so another form may come lower under strain. Dipoles come from the stress less the perfect supercell's, averaged over the defect's own symmetry.", "known_error": "On about 4×4×4 k-points the main method (PBEsol, or RPBE in Fe, Co and Ni) missed 63 measured volumes of solutes and vacancies in elemental metals by just over 25% of their mean size on average, with every clear sign right, which narrowly fails a mark that was set beforehand. It was worst in iron and for both vacancies that were checked, whose contractions came out about twice the measured ones. No compound was checked. The series' departures from straight lines depend on the k-mesh, and are unsure.", "definitions": "Strain and stress are positive in tension. The conventional cell's a lies along x and its b in the plane of x and y, and tensors are listed as xx, yy, zz, yz, xz and xy. The elastic dipole is minus the formation energy's slope in the strain, with the atoms' chemical potentials fixed. The relaxation volume is that energy's slope in the pressure, where 1 Å³ is 6.24 meV/GPa. It's the crystal's change of volume at a fixed number of sites. An atom's listed neighbours are only its nearest, and may leave out bonds that are over about a tenth longer. Under biaxial strain the crystal is a film on the named plane with a free face, and under uniaxial stress a bar along the named direction with free sides, both by linear elasticity.", "notes": ["PBEsol's C44 for niobium is about half the measured one.", "In PBEsol the program doubted the state or energy of the defect (unfinished search for lower states)."], "host_crystal": {"space_group": "Im-3m", "a_b_c_Å": {"PBEsol": [3.271, 3.271, 3.271], "r²SCAN": [3.303, 3.303, 3.303], "RPBE": [3.329, 3.329, 3.329]}, "volume_per_atom_Å3": {"PBEsol": 17.51, "r²SCAN": 18.02, "RPBE": 18.45}, "bulk_modulus_GPa": {"PBEsol": 182, "r²SCAN": 175, "RPBE": 163}, "elastic_constants_in_PBEsol_GPa": {"C11": 265, "C12": 141, "C44": 15}}, "structure_in_PBEsol": {"point_group_within_0.04_Å": "m-3m", "in_words": "One Ta has 8 Nb at 2.84 Å, and lies on a site of Nb, which in the perfect crystal has 8 neighbours at a mean 2.83 Å.", "nearest_atoms_Å": ["Ta 0.00 0.00 0.00", "Nb 1.64 1.64 -1.64", "Nb -1.64 -1.64 1.64", "Nb -1.64 -1.64 -1.64", "Nb -1.64 1.64 -1.64", "Nb 1.64 1.64 1.64", "Nb 1.64 -1.64 -1.64", "Nb 1.64 -1.64 1.64", "Nb -1.64 1.64 1.64"]}, "elastic_dipole_eV": {"PBEsol": [0.2, 0.2, 0.2, 0.0, 0.0, 0.0], "r²SCAN": [0.0, 0.0, 0.0, 0.0, 0.0, 0.0], "RPBE": [0.2, 0.2, 0.2, 0.0, 0.0, 0.0]}, "relaxation_volume_Å3": {"PBEsol": 0.2, "r²SCAN": 0.0, "RPBE": 0.2}, "slopes_of_the_formation_energy": {"meV_per_%_of_biaxial_strain": {"(1 1 0)": {"PBEsol": -1, "r²SCAN": 0, "RPBE": -1}}, "meV_per_%_of_strain_under_uniaxial_stress": {"[1 0 0]": {"PBEsol": -1, "r²SCAN": 0, "RPBE": -1}}}, "agreement_of_the_methods": "Each of the defect's volumes and slopes has 3 methods. All are close to zero in every method.", "series_in_PBEsol": {"hydrostatic_pressure": {"volume_change_%": [-1.5, 0.0, 1.5], "pressure_GPa": [2.82, 0.0, -2.65], "defect": {"change_in_formation_energy_meV": [3, 0, -2], "mean_distance_from_Ta_to_its_8_nearest_Nb_Å": [2.828, 2.843, 2.857]}}, "biaxial_strain_on_(1 1 0)": {"strain_%": [-2.0, -1.0, 0.0, 1.0, 2.0], "stress_GPa": [-2.98, -1.47, 0.0, 1.09, 1.8], "volume_change_per_unit_strain": 0.49, "defect": {"change_in_formation_energy_meV": [13, 3, 0, 1, 8], "mean_distance_from_Ta_to_its_8_nearest_Nb_Å": [2.834, 2.838, 2.843, 2.847, 2.852]}}, "uniaxial_stress_along_[1 0 0]": {"strain_%": [-1.0, 0.0, 1.0], "stress_GPa": [-1.64, 0.0, 1.69], "volume_change_per_unit_strain": 0.3, "defect": {"change_in_formation_energy_meV": [1, 0, 0], "mean_distance_from_Ta_to_its_8_nearest_Nb_Å": [2.84, 2.843, 2.845]}}}, "run_times": ["PBEsol relaxation, in the DFT code (128 atoms): 134 s on 32 vCPUs (AMD EPYC).", "PBEsol relaxation and search for lower states of the perfect supercell, in the DFT code (128 atoms): 96 s on 32 vCPUs (AMD EPYC).", "PBEsol relaxation and search for lower states, in the DFT code, in which at least one calculation stopped for want of memory, 2 runs (128 atoms): 1,115 to 1,839 s each on 32 vCPUs (AMD EPYC, AMD EPYC 9755).", "PBEsol relaxations and searches for lower states under strain of the perfect supercell, in the DFT code, 3 runs (128 atoms): 195 to 1,196 s each on 32 vCPUs (AMD EPYC).", "PBEsol relaxations and searches for lower states under strain, in the DFT code, in which at least one calculation stopped for want of memory, 6 runs (128 atoms): 356 to 4,133 s each on 32 vCPUs (AMD EPYC, Intel Xeon).", "r²SCAN relaxation and search for lower states of the perfect supercell, in the DFT code (128 atoms): 121 s on 32 vCPUs (AMD EPYC).", "r²SCAN relaxation and search for lower states, in the DFT code (128 atoms): 997 s on 32 vCPUs (Intel Xeon).", "RPBE relaxation and search for lower states of the perfect supercell, in the DFT code (128 atoms): 129 s on 32 vCPUs (AMD EPYC).", "RPBE relaxation and search for lower states, in the DFT code (128 atoms): 493 s on 32 vCPUs (Intel Xeon)."]}